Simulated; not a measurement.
{"formula": "K2NaCeF8", "space_group": "I-4m2", "property": "relaxed structure and formation energy", "method": {"name": "r²SCAN", "program": "dft", "known_error": "On oxides and halides in our tests, it missed measured formation enthalpies by 0.07 eV per atom and volumes by 1% on average. Its competing phases and elements may have used any of our builds. Put on one zero, their energies agreed within 0.13 meV per atom in nine of ten, but about one magnetic run in fifty ended in another state."}, "notes": ["A learned potential took the relaxation's first steps, and DFT finished it. No distortion of lower symmetry was looked for, except any that an order of spins or orbitals brings, so the crystal may be unstable against one.", "The hull is built from a list of measured and predicted phases of these elements, in the same method. Most of those were relaxed by a learned potential and then loosely by DFT, which in a few left the potential's cell as it was.", "The states at the Fermi level are averaged over about 0.1 eV.", "A label such as K1 counts that element's sites, in the structure's order.", "The formation energy is relative to bcc K, bcc Na, fcc Ce and F₂ molecules.", "Our list of phases has no other structure of this formula, so none was compared.", "r²SCAN leaves the 4f electron of trivalent Ce at the Fermi level, which can make an insulator a metal. A partly filled 4f shell has several states in r²SCAN, and a calculation can end in one that is up to 0.1 eV per atom above the lowest.", "Without a U, r²SCAN can turn an insulating oxide or halide with moments into a metal.", "r²SCAN can give a metal moments that are too large, or that the real one lacks, and can choose the wrong order."], "values": {"formation_energy_eV_per_atom": -3.16, "energy_above_hull_meV_per_atom": 78, "cohesive_energy_eV_per_atom": 4.31, "band_gap_eV": 0.0, "states_at_fermi_level_per_eV_per_atom": 0.54, "unenhanced_sommerfeld_coefficient_mJ_per_K2_per_mol_of_atoms": 1.27, "density_g_per_cm3": 3.36, "volume_Å3_per_atom": 16.18, "magnetic_order": "ferromagnetic", "kind_of_order_is_decided_in_this_method": true, "net_moment_μB_per_formula_unit": 1.0, "dimensions_of_bonding": 3, "is_polar": false, "nearest_neighbours_Å": {"Ce–F": 2.27, "Na–F": 2.51, "K–F": 2.63}, "neighbours": {"K1": "8 F at 2.63 Å [KF₈ cube]", "K2": "8 F at 2.67 Å [distorted KF₈ cube]", "Na": "8 F at 2.51 Å [NaF₈ cube]", "Ce": "8 F at 2.27 Å [CeF₈ cube]", "F": "1 Ce at 2.27 Å, 1 Na at 2.51 Å and 2 K at 2.63 and 2.67 Å"}, "lowest_mixture_of_other_formulas": [{"formula": "KNaCeF6", "space_group": "P-3", "share_of_atoms": 0.375, "formation_energy_eV_per_atom": -3.631, "structure_is_by_analogy": true}, {"formula": "K2CeF6", "space_group": "Immm", "share_of_atoms": 0.375, "formation_energy_eV_per_atom": -3.649, "structure_is_by_analogy": true}, {"formula": "KF3", "space_group": "Pnma", "share_of_atoms": 0.167, "formation_energy_eV_per_atom": -1.571, "structure_is_by_analogy": true}, {"formula": "NaF", "space_group": "Fm-3m", "share_of_atoms": 0.083, "formation_energy_eV_per_atom": -2.951, "structure_is_from": "the Materials Project"}], "energy_above_that_mixture_meV_per_atom": 78}, "structure": {"cell": {"a": 5.945, "c": 10.992}, "sites": [["K", "2a", 0, 0, 0], ["K", "2c", 0, 0.5, 0.25], ["Na", "2b", 0, 0, 0.5], ["Ce", "2d", 0, 0.5, 0.75], ["F", "16j", 0.2131, 0.2692, 0.6329]], "relaxed_in": "r²SCAN", "before_relaxation": {"source": "a calculated one from the Alexandria database", "space_group": "I-4m2", "cell": {"a": 5.983, "c": 11.414}, "sites": [["K", "2a", 0, 0, 0], ["K", "2c", 0, 0.5, 0.25], ["Na", "2b", 0, 0, 0.5], ["Ce", "2d", 0, 0.5, 0.75], ["F", "16j", 0.2112, 0.2712, 0.634]]}}, "notes_on_the_results": {"notes": ["Through its 8 F, Na shares edges with 4 Ce. Through its 8 F, Ce shares edges with 4 Na. That count leaves out K.", "Any gap is under 0.05 eV. Its Fermi level lies about 0.2 eV below a gap of about 2.8 eV, with 1 hole between them for every 12 atoms."]}, "run_times": {"relaxation_and_ground_state": ["The learned potential PET-MAD, first guess at the structure, which DFT may not use (12 atoms): 9 s on 4 vCPUs (Intel Xeon).", "r²SCAN single point, 10 runs: from 16 s (12 atoms, 75 k-points, spin-polarised) to 66 s (24 atoms, 64 k-points, spin-polarised, light settings) on 4 vCPUs (Intel Xeon), summing to 6.1 min.", "r²SCAN single point, 2 runs (12 atoms, spin-polarised): 17 s (432 k-points) and 27 s (147 k-points, light settings) on 16 vCPUs (Intel Xeon).", "r²SCAN relaxation, 3 runs (12 atoms): from 5 s (200 k-points, 6 steps) to 9 s (200 k-points, spin-polarised, 6 steps) on 16 vCPUs (AMD EPYC), summing to 21 s.", "r²SCAN single point (12 atoms, 147 k-points, spin-polarised, light settings): 40 s on 4 vCPUs (Intel Xeon).", "r²SCAN single point with band energies, 2 runs (12 atoms, 432 k-points, spin-polarised): 23 s (bands at 10 k-points) and 35 s (bands at 105 k-points) on 16 vCPUs (Intel Xeon).", "Together these used 60 vCPU-minutes."]}}